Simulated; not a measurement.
{"formula": "Y2NiGe6", "space_group": "Cmmm", "property": "orbital make-up of the electronic states", "method": {"name": "r²SCAN, with Löwdin's projections of the states", "program": "our DFT code", "known_error": "In our tests on 61 crystals, our DFT code and VASP agreed within 0.05 eV on a centre and 1 point on a share nine times in ten, but another choice of orbitals often changes a share by 10 to 60% of itself, and typically moves a centre by 0.1 eV, or by 0.3 for an early metal's d and 0.7 for a metal's p."}, "notes": ["Our DFT code projects the states on free atoms' orbitals, made orthogonal by Löwdin's method, and our own script averages over energy, so counts and shares are approximate.", "A shell's centre is the mean energy of the middle 80% of its filled states, over all its element's atoms, and its marks are the means around their 10% and 90% points. Its count includes its share of the bonds, so a formally empty shell has one too.", "Energies are from the Fermi level, and states are counted down to −12 eV, or −17 for Y 4d, Ge 4s and Ge 4p. A shell may have gaps between its marks, so its centre is a mean and needn't be a level. Weight in a distant band can pull a mark far out, and the centre too.", "Densities of states are of both spins, and are converged to about 5%, except beside narrow peaks and in dips. Those at the Fermi level are averaged over about 0.1 eV, so beside a steep edge they take in its tail.", "The rest of the states lies in shells that aren't named, such as most elements' outer s, or in no orbital, as between the atoms. Most metals' empty p shells aren't projected on, so their neighbours' counts and shares take in part of that weight.", "The d shell of Y is wide enough to take in part of the neighbours' states, so its weight in the filled states and at the Fermi level can be too high."], "caution": "The crystal's structure or ground state is in some doubt; see the notes after the results.", "structure": {"cell": {"a": 3.932, "b": 21.689, "c": 4.059}, "sites": [["Y", "4i", 0, 0.1714, 0], ["Ni", "2c", 0.5, 0, 0.5], ["Ge", "4i", 0, 0.4365, 0], ["Ge", "4j", 0, 0.0655, 0.5], ["Ge", "4j", 0, 0.2871, 0.5]], "relaxed_in": "r²SCAN", "starting_structure": "a calculated one from the Open Quantum Materials Database"}, "values": {"filled_shells": {"Y 4d": {"electrons_per_atom": 2.2, "centre_eV": -2.68, "lower_mark_eV": -8.4, "upper_mark_eV": -0.6}, "Ni 3d": {"electrons_per_atom": 8.8, "centre_eV": -2.66, "lower_mark_eV": -4.4, "upper_mark_eV": -1.4}, "Ge 4s": {"electrons_per_atom": 1.4, "centre_eV": -8.6, "lower_mark_eV": -11.3, "upper_mark_eV": -3.7}, "Ge 4p": {"electrons_per_atom": 2.7, "centre_eV": -3.33, "lower_mark_eV": -8.3, "upper_mark_eV": -1.0}}, "states_at_the_fermi_level_per_eV_per_atom": 0.31, "mean_states_per_eV_per_atom_in_ranges_from_the_fermi_level": {"−1.5 to 0 eV": 0.42, "−0.3 to 0 eV": 0.29, "0 to 0.3 eV": 0.34, "0 to 1.5 eV": 0.34}, "shares_at_the_fermi_level_percent": {"Ge 4p": 50, "Y 4d": 31, "Ni 3d": 10, "Ge 4s": 6, "the rest": 3}, "states_at_the_fermi_level_per_eV_per_atom_of_its_element": {"Y 4d": 0.43, "Ni 3d": 0.28, "Ge 4s": 0.028, "Ge 4p": 0.23}}, "ground_state": {"method": "r²SCAN", "program": "our DFT code", "energy_above_hull_meV_per_atom": 58, "magnetic_order": "none"}, "notes_on_the_results": {"notes": ["Within 1.5 eV of the Fermi level the density of states, per eV and atom and averaged over about 0.1 eV, is highest (0.70) at the lower end of that range. Within 1.5 eV of the Fermi level it is lowest (0.24) at +0.80 eV.", "The remaining notes are on the crystal's structure and ground state.", "Another structure of this formula, one from the Materials Project in space group Amm2, lies 34 meV per atom below the crystal."]}, "run_times": {"this_property": ["Our DFT code, r²SCAN single point with density of states (9 atoms, 9×9×9 k-mesh, 4,624-point k-mesh for the density of states): 59 s on 16 vCPUs (Intel Xeon)."]}}